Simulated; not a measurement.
{"material": "amorphous SiO₂/largely crystalline HfO₂ with an oxide layer of 50% Ge and 50% Pm", "family": "dipole layers between amorphous silica and largely crystalline hafnia", "design": {"dopant": "Pm", "codopant": "Ge", "share": 50}, "added_cations_1e14_per_cm2": {"Ge": 3.63, "Pm": 3.63}, "method": "Learned potentials made this structure. NEP89 quenched the two films, and PET-MAD relaxed them, and then, with every mass set to 25 u, melted the middle of the stack at 5000 K, held it at 3200 K for 4.5 ps, cooled it to 1400 K in 9 ps and then to 100 K, and relaxed it. r²SCAN in our DFT code at 500 eV (PAW, Γ point, dipole correction) then relaxed it for up to 12 steps, towards 0.12 eV/Å. Atoms tagged 0 stayed where the potentials put them, and those tagged 2 moved as one body. The undoped stacks' and crystalline oxides' values were calculated beforehand in our DFT code, with the same PAW files. A threshold shift is the vacuum step of a blank, which is the same stack with a layer of HfO₂, less this stack's. The learned potential is poor for open 4f shells, so it melted La in place of Pm, and only the DFT relaxation tells the two apart. There Pm is trivalent, with its 4f electrons held in the core, so their levels are left out of the gap.", "check_against_measurements": "This method missed its check: for six elements, differences between mean shifts were 0.32 V off, where 0.25 was allowed and predicting no change gives 0.44. That supports a large change's direction, and not its size. The other quantities are unchecked. No measured shift was compared for Ge. No measured shift was compared for Pm.", "limits": "There is no silicon channel, gate metal or fixed charge, and the layer was put at the interface by hand. The potentials have no explicit long-range electrostatics. PET-MAD's energies favour large dipoles more than r²SCAN's do, so it probably exaggerates differences between layers. The slab's free faces can set its gap. The melt's height is fixed by an assumed volume for each oxide, which the added thickness mostly repeats.", "note": "This is one small glass. Its step scatters from glass to glass by 0.6 to 1.2 V, depending on the layer, so only the mean of many is a prediction. A state's shares are as our DFT code divides it among the atoms, and another division would give other shares.", "caution": "Some of these results are doubtful; see the notes after them.", "zero_of_the_shifts": "The blank only adds HfO₂ to HfO₂, which should shift nothing, yet its vacuum step lies 0.26 ± 0.05 V from that of the stack with no layer, for an unknown cause. So the zero of these shifts is unsure by about that much, and those from the blank were mostly more negative than the measured ones. This layer's mean shift is negative from the blank and positive from the stack with no layer, so the calculation doesn't show which way it moves a threshold.", "threshold_shift_of_all_cells_V": {"mean": -0.233, "standard_error": 0.072, "cells": 126, "mean_from_the_stack_with_no_layer": 0.036}, "r2SCAN": {"vacuum_step_hafnia_less_silica_eV": -0.868, "slab_gap_eV": 4.201, "highest_filled_state_shares": {"O": 0.95, "Si": 0.0, "Hf": 0.05, "Pm": 0.0, "Ge": 0.0}, "lowest_empty_state_shares": {"O": 0.6, "Si": 0.02, "Hf": 0.18, "Pm": 0.03, "Ge": 0.16}, "threshold_shift_V": -0.625, "largest_force_left_eV_per_angstrom": 0.116, "dopants": {"Ge": {"effective_coordination_number": 4.18, "oxygen_bond_angstrom": 1.778, "share_of_its_oxygens_on_Si": 0.07, "share_of_its_oxygens_on_Hf": 0.8}, "Pm": {"effective_coordination_number": 5.1, "oxygen_bond_angstrom": 2.374, "share_of_its_oxygens_on_Si": 0.41, "share_of_its_oxygens_on_Hf": 0.53}}, "Si_O_Si_bridges": 45, "oxygens_on_one_Si": 6, "O_O_bonds": 0}, "HSE06_on_that_structure": {"vacuum_step_hafnia_less_silica_eV": -0.966, "slab_gap_eV": 5.314}, "structure_from_the_learned_potentials": {"cell_angstrom": [10.5, 10.5, 29.0], "elements": "O Si Si O O Si Si O O Si O O Si O O O O O Si O O O O O O O O O Si O O Si O O O Si Si O O O Si O O O Si O O Si O O Si Si Si O Si O O O O Si O O Si Si Si O Si Si O O O O Hf Hf O Hf Hf O O O Hf Hf O O O O O O O O O O Hf O O O Hf Hf Hf O O O O O O Hf O Hf O O O O O O O O O Hf Hf Hf O O O Hf O O O Hf O O Hf Hf Hf O O Hf O O Hf O O Hf O Hf Pm O O Ge O O O O O Ge O Ge Pm Pm O O O Pm O Ge O O", "tags": "1000101111101001001100001010101011101111000010000101110001101010001001101211121122121222121222211212211122211212112222212111111212112122221111221111111111111111111111", "positions_angstrom": [[0.006, 10.256, 10.243], [2.773, 7.508, 6.071], [5.548, 6.995, 6.875], [3.584, 1.217, 7.816], [2.807, 1.928, 10.56], [3.217, 6.475, 8.582], [10.461, 6.372, 10.183], [4.023, 3.497, 12.587], [4.338, 10.465, 10.012], [7.382, 10.453, 11.231], [8.344, 2.397, 9.376], [2.497, 7.604, 7.671], [3.195, 2.244, 12.145], [8.548, 8.969, 5.913], [0.393, 4.509, 6.65], [8.538, 9.448, 11.788], [6.854, 7.806, 7.387], [10.115, 5.268, 9.013], [3.943, 1.447, 9.432], [3.464, 8.949, 12.169], [9.142, 8.653, 8.484], [6.147, 5.694, 6.114], [2.276, 0.732, 5.684], [8.913, 0.657, 7.451], [1.186, 5.599, 10.993], [10.33, 0.14, 5.306], [1.794, 2.24, 13.028], [8.212, 4.478, 7.357], [0.225, 1.87, 12.82], [4.796, 1.503, 5.534], [8.958, 6.384, 10.96], [2.027, 4.667, 6.604], [3.066, 7.038, 10.076], [10.164, 2.389, 11.401], [5.145, 2.496, 9.831], [0.05, 9.358, 8.904], [5.275, 4.135, 9.577], [4.144, 0.903, 12.582], [6.014, 9.91, 11.987], [0.316, 9.267, 17.834], [6.69, 4.342, 6.814], [7.545, 0.778, 5.19], [4.416, 7.71, 5.919], [2.776, 3.269, 6.194], [8.612, 2.599, 10.981], [5.593, 3.934, 7.957], [2.401, 5.958, 5.636], [9.656, 5.201, 7.466], [9.346, 6.672, 6.855], [8.222, 3.976, 11.667], [8.824, 0.057, 5.918], [2.832, 5.813, 11.107], [10.203, 9.603, 11.749], [0.493, 7.825, 9.62], [1.202, 10.078, 6.011], [2.55, 5.073, 8.092], [4.798, 6.534, 8.236], [0.27, 8.243, 12.32], [3.905, 4.756, 10.275], [6.364, 1.635, 5.947], [6.537, 4.997, 10.138], [6.475, 1.238, 7.529], [7.614, 5.44, 11.314], [3.366, 1.736, 6.301], [7.773, 1.135, 8.513], [0.888, 9.844, 7.602], [4.38, 10.06, 11.579], [8.456, 7.984, 7.179], [6.737, 3.186, 5.702], [3.149, 6.152, 12.64], [7.344, 10.496, 9.617], [1.851, 8.677, 5.418], [4.635, 3.448, 19.646], [4.685, 2.136, 23.384], [1.164, 7.073, 16.436], [8.269, 3.626, 19.622], [4.47, 7.97, 19.43], [2.934, 0.988, 23.808], [2.9, 2.232, 19.59], [4.023, 9.672, 15.12], [2.932, 10.054, 22.281], [6.437, 10.052, 22.279], [10.059, 8.732, 15.029], [4.684, 3.389, 21.802], [3.624, 7.038, 15.295], [6.437, 8.68, 23.749], [9.935, 8.678, 23.76], [8.196, 8.641, 21.798], [2.946, 4.523, 15.702], [2.932, 6.24, 23.809], [8.75, 7.348, 17.302], [4.685, 0.665, 21.993], [9.932, 4.799, 22.285], [8.184, 5.917, 21.989], [6.436, 0.987, 23.807], [9.817, 7.344, 19.833], [9.733, 0.528, 18.354], [4.684, 7.387, 23.381], [2.699, 6.014, 17.076], [1.176, 8.641, 21.798], [8.187, 3.391, 21.8], [10.004, 10.022, 20.146], [5.161, 3.653, 17.631], [2.479, 7.254, 19.134], [1.184, 0.668, 21.992], [2.931, 4.8, 22.287], [4.683, 5.914, 21.994], [1.307, 3.611, 19.664], [6.435, 4.31, 20.141], [6.436, 3.429, 23.755], [3.095, 4.671, 20.159], [8.187, 0.668, 21.989], [2.838, 9.733, 20.008], [8.386, 4.439, 17.906], [1.183, 3.39, 21.805], [2.93, 8.68, 23.749], [6.434, 6.239, 23.808], [8.187, 2.135, 23.383], [6.434, 4.801, 22.284], [8.047, 8.294, 19.656], [4.685, 8.639, 21.798], [0.279, 2.15, 18.772], [9.064, 5.914, 14.917], [0.934, 8.397, 19.72], [8.058, 1.668, 19.126], [2.48, 1.07, 17.06], [10.0, 4.452, 20.209], [8.186, 7.387, 23.38], [6.458, 9.037, 14.906], [9.93, 3.427, 23.759], [3.47, 0.549, 18.626], [5.498, 0.28, 14.348], [1.181, 7.388, 23.382], [6.356, 0.963, 17.009], [9.931, 6.235, 23.81], [9.935, 10.049, 22.283], [9.934, 0.984, 23.81], [1.182, 5.916, 21.994], [7.954, 5.668, 16.427], [5.236, 1.456, 19.259], [8.004, 9.791, 18.192], [5.061, 8.155, 16.126], [2.934, 3.43, 23.76], [1.183, 2.134, 23.387], [1.454, 2.806, 16.199], [7.713, 1.453, 11.706], [6.296, 6.467, 15.637], [8.535, 1.943, 15.153], [7.412, 3.311, 15.696], [4.484, 6.814, 17.73], [9.944, 2.488, 14.132], [6.868, 6.112, 12.559], [4.708, 9.374, 17.992], [5.91, 2.59, 16.481], [1.567, 4.497, 17.892], [6.71, 0.498, 18.758], [8.203, 7.724, 13.798], [4.635, 5.071, 14.094], [6.526, 9.878, 20.156], [4.954, 2.13, 15.094], [7.465, 0.904, 14.325], [2.109, 8.207, 13.871], [0.139, 0.255, 12.815], [10.222, 8.066, 16.601], [9.53, 1.4, 16.474], [6.378, 7.292, 19.596]]}, "structure_after_r2SCAN": {"cell_angstrom": [10.5, 10.5, 29.0], "elements": "O Si Si O O Si Si O O Si O O Si O O O O O Si O O O O O O O O O Si O O Si O O O Si Si O O O Si O O O Si O O Si O O Si Si Si O Si O O O O Si O O Si Si Si O Si Si O O O O Hf Hf O Hf Hf O O O Hf Hf O O O O O O O O O O Hf O O O Hf Hf Hf O O O O O O Hf O Hf O O O O O O O O O Hf Hf Hf O O O Hf O O O Hf O O Hf Hf Hf O O Hf O O Hf O O Hf O Hf Pm O O Ge O O O O O Ge O Ge Pm Pm O O O Pm O Ge O O", "tags": "1000101111101001001100001010101011101111000010000101110001101010001001101211121122121222121222211212211122211212112222212111111212112122221111221111111111111111111111", "positions_angstrom": [[0.118, 10.281, 10.201], [2.773, 7.508, 6.071], [5.548, 6.995, 6.875], [3.584, 1.217, 7.816], [2.905, 1.915, 10.46], [3.217, 6.475, 8.582], [10.517, 6.373, 10.159], [4.456, 3.288, 12.37], [4.469, 10.399, 9.993], [7.569, 10.476, 11.253], [8.399, 2.403, 9.322], [2.497, 7.604, 7.671], [3.418, 2.165, 12.025], [8.548, 8.969, 5.913], [0.393, 4.509, 6.65], [8.735, 9.448, 11.754], [6.854, 7.806, 7.387], [10.115, 5.268, 9.013], [4.042, 1.374, 9.398], [3.819, 8.676, 12.086], [9.142, 8.653, 8.484], [6.147, 5.694, 6.114], [2.276, 0.732, 5.684], [8.913, 0.657, 7.451], [1.209, 5.557, 10.969], [10.33, 0.14, 5.306], [2.035, 2.395, 12.906], [8.212, 4.478, 7.357], [0.503, 1.94, 12.624], [4.796, 1.503, 5.534], [9.028, 6.426, 10.98], [2.027, 4.667, 6.604], [3.076, 6.977, 10.089], [10.38, 2.424, 11.217], [5.266, 2.413, 9.781], [0.05, 9.358, 8.904], [5.321, 4.058, 9.582], [3.999, 0.712, 12.496], [6.19, 9.99, 12.042], [0.935, 8.736, 17.468], [6.69, 4.342, 6.814], [7.545, 0.778, 5.19], [4.416, 7.71, 5.919], [2.776, 3.269, 6.194], [8.797, 2.606, 10.896], [5.593, 3.934, 7.957], [2.401, 5.958, 5.636], [9.656, 5.201, 7.466], [9.346, 6.672, 6.855], [8.418, 3.991, 11.562], [8.824, 0.057, 5.918], [2.862, 5.7, 11.057], [10.405, 9.635, 11.719], [0.523, 7.815, 9.573], [1.202, 10.078, 6.011], [2.55, 5.073, 8.092], [4.798, 6.534, 8.236], [0.462, 8.249, 12.239], [3.926, 4.673, 10.219], [6.364, 1.635, 5.947], [6.578, 4.943, 10.137], [6.475, 1.238, 7.529], [7.696, 5.399, 11.263], [3.366, 1.736, 6.301], [7.773, 1.135, 8.513], [0.888, 9.844, 7.602], [4.512, 9.974, 11.57], [8.456, 7.984, 7.179], [6.737, 3.186, 5.702], [3.241, 5.931, 12.592], [7.409, 10.509, 9.644], [1.851, 8.677, 5.418], [5.274, 2.902, 19.299], [5.344, 1.584, 22.993], [1.641, 6.437, 16.19], [8.921, 3.105, 19.216], [5.081, 7.454, 19.13], [3.593, 0.435, 23.418], [3.553, 1.661, 19.275], [4.667, 9.164, 14.918], [3.591, 9.501, 21.89], [7.096, 9.5, 21.888], [10.702, 8.234, 14.788], [5.343, 2.837, 21.412], [4.066, 6.645, 15.087], [7.096, 8.127, 23.358], [10.594, 8.126, 23.37], [8.854, 8.089, 21.407], [3.591, 4.051, 15.391], [3.591, 5.688, 23.419], [9.235, 6.851, 17.014], [5.344, 0.112, 21.603], [10.591, 4.246, 21.894], [8.843, 5.364, 21.599], [7.094, 0.435, 23.416], [10.454, 6.809, 19.437], [10.352, 0.006, 17.956], [5.343, 6.834, 22.99], [3.272, 5.486, 16.802], [1.835, 8.088, 21.407], [8.846, 2.839, 21.41], [10.604, 9.488, 19.754], [5.7, 3.175, 17.306], [3.076, 6.699, 18.81], [1.842, 0.115, 21.601], [3.59, 4.248, 21.897], [5.342, 5.362, 21.604], [1.945, 3.031, 19.297], [7.09, 3.76, 19.757], [7.095, 2.876, 23.365], [3.735, 4.129, 19.762], [8.845, 0.115, 21.598], [3.502, 9.183, 19.622], [9.049, 4.015, 17.556], [1.842, 2.837, 21.414], [3.589, 8.127, 23.358], [7.093, 5.686, 23.417], [8.845, 1.582, 22.992], [7.093, 4.248, 21.894], [8.682, 7.777, 19.226], [5.344, 8.087, 21.407], [0.912, 1.564, 18.47], [9.494, 5.582, 14.556], [1.55, 7.864, 19.347], [8.652, 1.173, 18.622], [3.131, 0.629, 16.673], [10.659, 3.9, 19.826], [8.845, 6.834, 22.99], [7.15, 8.48, 14.77], [10.589, 2.874, 23.368], [4.093, 0.041, 18.235], [6.219, -0.238, 14.351], [1.84, 6.835, 22.991], [6.812, 0.455, 16.556], [10.59, 5.683, 23.419], [10.594, 9.496, 21.892], [10.593, 0.431, 23.419], [1.841, 5.363, 21.603], [8.434, 5.163, 16.061], [5.875, 0.922, 18.857], [8.61, 9.295, 17.724], [5.646, 7.597, 15.892], [3.593, 2.877, 23.369], [1.842, 1.581, 22.996], [2.099, 2.36, 15.819], [7.951, 1.473, 11.696], [6.673, 5.81, 15.41], [9.112, 1.571, 14.941], [7.951, 2.874, 15.485], [5.074, 6.281, 17.46], [10.244, 2.512, 13.941], [6.998, 6.041, 12.538], [5.382, 8.85, 17.685], [6.401, 2.16, 16.114], [2.16, 3.894, 17.51], [7.317, -0.039, 18.32], [8.874, 7.435, 13.474], [5.029, 4.902, 13.774], [7.227, 9.38, 19.763], [5.547, 1.696, 14.689], [8.178, 0.396, 14.138], [2.568, 7.885, 13.776], [0.441, 0.32, 12.685], [10.754, 7.487, 16.336], [10.273, 1.006, 16.109], [7.007, 6.798, 19.245]]}, "notes_on_the_results": {"known_limit": "Where our DFT code holds a lanthanide's 4f shell in the core, it uses pslibrary's PAW files with an added f projector. That projector was set by agreement with VASP, so a repeat in VASP isn't wholly independent. "}, "run_times": ["melt and quench of 2 cells with the learned potential PET-MAD, 64 runs (166 atoms): 2,229 to 7,440 s each on 4 vCPUs (AMD EPYC, Intel Xeon).", "r²SCAN relaxation in our DFT code, 127 runs (166 atoms): 146 to 2,264 s each on 16 vCPUs (AMD EPYC, Intel Xeon).", "HSE06 single point in our DFT code, 4 runs (166 atoms): 524 to 1,050 s each on 16 vCPUs (AMD EPYC, Intel Xeon)."]}